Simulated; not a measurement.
{"formula": "SrAl2Sn2", "space_group": "I4/mmm", "property": "orbital make-up of the electronic states", "method": {"name": "r²SCAN, with Löwdin's projections of the states", "program": "our DFT code", "known_error": "In our tests on 61 crystals, our DFT code and VASP agreed within 0.05 eV on a centre and 1 point on a share nine times in ten, but another choice of orbitals often changes a share by 10 to 60% of itself, and typically moves a centre by 0.1 eV, or by 0.3 for an early metal's d and 0.7 for a metal's p."}, "notes": ["Our DFT code projects the states on free atoms' orbitals, made orthogonal by Löwdin's method, and our own script averages over energy, so counts and shares are approximate.", "A shell's centre is the mean energy of the middle 80% of its filled states, over all its element's atoms, and its marks are the means around their 10% and 90% points. Its count includes its share of the bonds, so a formally empty shell has one too.", "Energies are from the Fermi level, and states are counted down to −17 eV. A shell may have gaps between its marks, so its centre is a mean and needn't be a level. Weight in a distant band can pull a mark far out, and the centre too.", "Densities of states are of both spins, and are converged to about 5%, except beside narrow peaks and in dips. Those at the Fermi level are averaged over about 0.1 eV, so beside a steep edge they take in its tail.", "The rest of the states lies in shells that aren't named, such as most elements' outer s, or in no orbital, as between the atoms. Most metals' empty p shells aren't projected on, so their neighbours' counts and shares take in part of that weight.", "The empty d shell of Sr is projected on for the shares, and not for the counts.", "The d shell of Sr is wide enough to take in part of the neighbours' states, so its weight at the Fermi level can be too high.", "These states are calculated without spin–orbit coupling, which would split Sn 5p."], "caution": "The crystal's structure or ground state is in some doubt; see the notes after the results.", "values": {"filled_shells": {"Al 3p": {"electrons_per_atom": 2.3, "centre_eV": -3.49, "lower_mark_eV": -8.4, "upper_mark_eV": -0.8}, "Sn 5s": {"electrons_per_atom": 1.5, "centre_eV": -7.26, "lower_mark_eV": -9.9, "upper_mark_eV": -2.0}, "Sn 5p": {"electrons_per_atom": 2.9, "centre_eV": -3.01, "lower_mark_eV": -6.9, "upper_mark_eV": -0.7}}, "states_at_the_fermi_level_per_eV_per_atom": 0.33, "mean_states_per_eV_per_atom_in_ranges_from_the_fermi_level": {"−1.5 to 0 eV": 0.37, "−0.3 to 0 eV": 0.31, "0 to 0.3 eV": 0.31, "0 to 1.5 eV": 0.48}, "shares_at_the_fermi_level_percent": {"Sn 5p": 39, "Al 3p": 31, "Sr 4d": 11, "Sn 5s": 8, "the rest": 12}, "states_at_the_fermi_level_per_eV_per_atom_of_its_element": {"Sr 4d": 0.18, "Al 3p": 0.25, "Sn 5s": 0.063, "Sn 5p": 0.32}}, "structure": {"cell": {"a": 5.031, "c": 10.449}, "sites": [["Sr", "2a", 0, 0, 0], ["Al", "4e", 0, 0, 0.3765], ["Sn", "4d", 0, 0.5, 0.25]], "relaxed_in": "r²SCAN", "starting_structure": "a calculated one from the Alexandria database"}, "ground_state": {"method": "r²SCAN", "program": "our DFT code", "energy_above_hull_meV_per_atom": 93, "magnetic_order": "none"}, "notes_on_the_results": {"notes": ["Within 1.5 eV of the Fermi level the density of states, per eV and atom and averaged over about 0.1 eV, is highest (0.86) at +1.20 eV. Within 1.5 eV of the Fermi level it is lowest (0.29) at −0.30 eV.", "The remaining notes are on the crystal's structure and ground state.", "Another structure of this formula, one built by analogy with a form of SrAl₂Ge₂, in space group P-3m1, lies 47 meV per atom below the crystal."]}, "run_times": {"this_property": ["Our DFT code, r²SCAN single point with density of states, 2 runs (5 atoms, 8×8×8 k-mesh, 15×15×15 k-mesh for the density of states): 23 to 28 s each on 4 vCPUs (Intel Xeon).", "Of these, the runs added for the analysis of the shells (methods run: r²SCAN) used 92 vCPU-seconds.", "Of these, the runs added for the analysis of the Fermi level (methods run: r²SCAN) used 1.9 vCPU-minutes.", "A calculation may also rest on runs that weren't added for it."]}}